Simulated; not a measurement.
{"material": "amorphous SiO₂/largely crystalline HfO₂ with an oxide layer of 50% Ba and 50% V", "family": "dipole layers between amorphous silica and largely crystalline hafnia", "design": {"dopant": "Ba", "codopant": "V", "share": 50}, "added_cations_1e14_per_cm2": {"Ba": 3.63, "V": 3.63}, "method": "Learned potentials made this structure. NEP89 quenched the two films, and PET-MAD relaxed them, and then, with every mass set to 25 u, melted the middle of the stack at 5000 K, held it at 3200 K for 4.5 ps, cooled it to 1400 K in 9 ps and then to 100 K, and relaxed it. r²SCAN at 500 eV (PAW, Γ point, dipole correction) then relaxed it for up to 12 steps, towards 0.12 eV/Å. Atoms tagged 0 stayed where the potentials put them, and those tagged 2 moved as one body. The undoped stacks' and crystalline oxides' values were calculated beforehand in the DFT code, with the same PAW files. A threshold shift is the vacuum step of a blank, which is the same stack with a layer of HfO₂, less this stack's.", "check_against_measurements": "This method missed its check: for six elements, differences between mean shifts were 0.32 V off, where 0.25 was allowed and predicting no change gives 0.44. That supports a large change's direction, and not its size. The other quantities are unchecked. No measured shift was compared for Ba. No measured shift was compared for V.", "limits": "There is no silicon channel, gate metal or fixed charge, and the layer was put at the interface by hand. The potentials have no explicit long-range electrostatics. PET-MAD's energies favour large dipoles more than r²SCAN's do, so it probably exaggerates differences between layers. The slab's free faces can set its gap. The melt's height is fixed by an assumed volume for each oxide, which the added thickness mostly repeats.", "note": "This is one small glass. Its step scatters from glass to glass by 0.6 to 1.2 V, depending on the layer, so only the mean of many is a prediction. A state's shares are as the DFT code divides it among the atoms, and another division would give other shares.", "zero_of_the_shifts": "The blank only adds HfO₂ to HfO₂, which should shift nothing, yet its vacuum step lies 0.26 ± 0.05 V from that of the stack with no layer, for an unknown cause. So the zero of these shifts is unsure by about that much, and those from the blank were mostly more negative than the measured ones.", "threshold_shift_of_all_cells_V": {"mean": -0.621, "standard_error": 0.083, "cells": 127, "mean_from_the_stack_with_no_layer": -0.362}, "r2SCAN": {"vacuum_step_hafnia_less_silica_eV": -0.454, "slab_gap_eV": 3.079, "highest_filled_state_shares": {"O": 0.96, "Si": 0.0, "Hf": 0.01, "V": 0.01, "Ba": 0.01}, "lowest_empty_state_shares": {"O": 0.29, "Si": 0.0, "Hf": 0.04, "V": 0.67, "Ba": 0.01}, "threshold_shift_V": -1.49, "largest_force_left_eV_per_angstrom": 0.086, "dopants": {"Ba": {"effective_coordination_number": 5.6, "oxygen_bond_angstrom": 2.764, "share_of_its_oxygens_on_Si": 0.25, "share_of_its_oxygens_on_Hf": 0.4}, "V": {"effective_coordination_number": 3.87, "oxygen_bond_angstrom": 1.704, "share_of_its_oxygens_on_Si": 0.0, "share_of_its_oxygens_on_Hf": 0.56}}, "Si_O_Si_bridges": 47, "oxygens_on_one_Si": 2, "O_O_bonds": 0}, "structure_from_the_learned_potentials": {"cell_angstrom": [10.5, 10.5, 30.0], "elements": "O O O O O Si Si O Si Si Si Si O O O O O O Si O O O Si O Si Si O Si Si O O O O O O Si O O O O Si O O O O Si Si Si O O O Si Si Si O O O O O O O Si O O O Si O O Si Si O O Hf Hf O Hf Hf O Hf O O O O O Hf O O O O Hf O O Hf Hf Hf Hf Hf O Hf O O Hf Hf O O O O O O O O Hf O O Hf O Hf O O O O O Hf O O Hf O O O O O Hf O O O O Hf O Hf O O O Hf O O V O V O O O O O Ba Ba O V O V O O O O Ba Ba O", "tags": "1110001010101101001111000100110001011100111010110101001111011100011100002121211222111211111221211111222121112222222222212111111221222111211212221111111111111111111111", "positions_angstrom": [[7.372, 0.668, 9.814], [1.294, 7.909, 9.735], [9.094, 0.523, 17.32], [3.056, 2.138, 5.311], [9.836, 2.84, 7.604], [6.588, 8.017, 8.561], [9.421, 7.018, 12.177], [6.633, 6.939, 7.357], [2.815, 8.246, 9.336], [5.746, 5.693, 6.869], [5.601, 3.423, 11.37], [9.728, 3.36, 6.05], [9.404, 9.617, 10.358], [2.893, 1.964, 14.055], [7.892, 8.933, 8.406], [2.669, 0.172, 11.242], [4.562, 0.267, 6.478], [6.863, 2.815, 7.544], [6.495, 6.438, 11.417], [1.861, 2.579, 11.651], [6.572, 2.238, 11.964], [6.592, 7.265, 10.008], [1.737, 2.535, 6.145], [1.404, 1.349, 7.221], [3.181, 6.99, 6.724], [0.681, 6.415, 9.945], [0.522, 5.616, 8.553], [4.098, 9.515, 7.345], [9.437, 10.004, 11.918], [3.957, 9.11, 13.1], [2.936, 9.624, 8.497], [5.341, 8.984, 8.234], [10.031, 4.957, 6.175], [0.224, 0.469, 12.101], [1.696, 6.51, 6.323], [1.362, 1.151, 11.137], [3.771, 8.439, 10.61], [6.386, 4.823, 11.236], [3.284, 7.019, 8.359], [5.412, 4.876, 8.23], [3.938, 9.72, 11.587], [0.677, 1.454, 9.694], [0.072, 6.253, 13.068], [1.871, 3.975, 6.913], [4.28, 3.486, 12.293], [6.883, 3.196, 5.949], [1.625, 5.793, 12.7], [2.801, 3.039, 12.904], [3.531, 8.483, 6.222], [2.021, 4.402, 13.411], [0.426, 2.668, 5.189], [4.275, 7.46, 13.407], [5.512, 3.273, 8.344], [0.095, 1.511, 8.177], [9.731, 6.663, 10.624], [7.843, 6.698, 12.338], [1.618, 5.666, 11.059], [2.692, 6.916, 13.202], [6.562, 4.777, 5.82], [5.37, 10.49, 11.432], [7.97, 0.108, 12.291], [8.508, 10.185, 9.155], [9.449, 0.382, 8.079], [4.343, 6.039, 6.144], [8.344, 2.953, 5.342], [6.806, 0.753, 11.339], [5.314, 2.86, 9.876], [5.161, 6.899, 12.153], [0.892, 5.282, 7.015], [4.426, 1.811, 6.102], [4.299, 2.592, 7.525], [5.72, 2.302, 5.254], [7.337, 1.76, 24.381], [0.311, 2.81, 20.665], [2.084, 0.617, 24.8], [0.274, 8.1, 20.663], [3.836, 1.767, 24.38], [7.245, 6.67, 19.059], [9.092, 0.248, 19.271], [2.081, 5.871, 24.808], [0.334, 3.02, 22.802], [9.084, 8.31, 24.75], [9.125, 6.872, 20.72], [9.055, 9.4, 21.132], [3.893, 2.584, 20.764], [5.589, 0.617, 24.804], [3.811, 6.29, 19.34], [5.5, 9.39, 20.988], [2.039, 1.651, 21.01], [7.371, 2.76, 20.705], [0.427, 1.514, 19.061], [0.332, 5.546, 22.994], [3.832, 7.021, 24.378], [1.945, 0.23, 19.527], [9.085, 9.678, 23.272], [5.676, 5.41, 19.529], [7.354, 8.047, 20.635], [5.66, 1.601, 21.019], [8.965, 5.36, 19.337], [0.288, 9.468, 19.217], [9.082, 5.869, 24.811], [0.334, 1.763, 24.381], [5.586, 9.682, 23.275], [9.071, 4.163, 21.15], [5.584, 5.873, 24.807], [2.096, 9.414, 21.146], [9.12, 1.638, 20.834], [2.194, 4.157, 20.991], [7.337, 0.295, 22.983], [5.584, 3.059, 24.755], [9.085, 3.055, 24.763], [2.083, 9.684, 23.272], [2.081, 8.312, 24.744], [0.333, 8.272, 22.791], [7.335, 7.018, 24.38], [0.333, 0.299, 22.985], [9.084, 4.428, 23.289], [7.344, 3.018, 22.802], [5.58, 8.313, 24.75], [2.279, 0.252, 17.296], [3.835, 8.273, 22.792], [7.392, 9.378, 19.119], [1.954, 5.433, 19.408], [1.938, 6.888, 20.893], [7.483, 9.877, 15.23], [5.75, 0.218, 19.419], [0.447, 6.792, 18.806], [7.339, 8.267, 22.794], [3.833, 5.545, 22.995], [4.371, 3.64, 19.066], [3.838, 0.299, 22.988], [5.584, 4.433, 23.286], [2.086, 3.058, 24.755], [1.0, 6.443, 15.928], [0.234, 4.234, 19.207], [5.591, 4.158, 21.183], [0.332, 7.02, 24.377], [5.607, 6.902, 20.966], [3.777, 7.871, 20.714], [9.083, 0.612, 24.801], [5.21, 10.242, 17.347], [7.336, 5.545, 22.994], [2.081, 4.431, 23.284], [3.836, 3.02, 22.798], [5.339, 5.305, 17.341], [3.578, 9.621, 17.356], [9.689, 8.574, 12.662], [8.627, 0.576, 15.635], [4.247, 2.858, 16.347], [2.457, 4.618, 17.506], [3.389, 8.938, 18.973], [7.815, 1.998, 15.327], [9.662, 8.222, 16.506], [5.466, 1.1, 14.803], [1.114, 8.924, 14.741], [3.335, 8.593, 16.131], [4.118, 4.121, 17.385], [10.164, 0.553, 14.836], [10.351, 6.806, 17.032], [7.292, 1.423, 19.129], [7.356, 4.138, 19.223], [5.052, 7.194, 14.722], [9.108, 5.613, 17.248], [6.852, 7.648, 16.422], [1.152, 2.448, 16.111], [3.847, 1.026, 19.375]]}, "structure_after_r2SCAN": {"cell_angstrom": [10.5, 10.5, 30.0], "elements": "O O O O O Si Si O Si Si Si Si O O O O O O Si O O O Si O Si Si O Si Si O O O O O O Si O O O O Si O O O O Si Si Si O O O Si Si Si O O O O O O O Si O O O Si O O Si Si O O Hf Hf O Hf Hf O Hf O O O O O Hf O O O O Hf O O Hf Hf Hf Hf Hf O Hf O O Hf Hf O O O O O O O O Hf O O Hf O Hf O O O O O Hf O O Hf O O O O O Hf O O O O Hf O Hf O O O Hf O O V O V O O O O O Ba Ba O V O V O O O O Ba Ba O", "tags": "1110001010101101001111000100110001011100111010110101001111011100011100002121211222111211111221211111222121112222222222212111111221222111211212221111111111111111111111", "positions_angstrom": [[7.373, 0.684, 9.822], [1.27, 7.926, 9.694], [8.734, 0.988, 17.505], [3.056, 2.138, 5.311], [9.836, 2.84, 7.604], [6.588, 8.017, 8.561], [9.388, 7.026, 12.172], [6.633, 6.939, 7.357], [2.803, 8.248, 9.333], [5.746, 5.693, 6.869], [5.558, 3.435, 11.378], [9.728, 3.36, 6.05], [9.406, 9.624, 10.346], [2.828, 2.08, 14.134], [7.892, 8.933, 8.406], [2.655, 0.247, 11.203], [4.562, 0.267, 6.478], [6.863, 2.815, 7.544], [6.428, 6.486, 11.456], [1.767, 2.615, 11.712], [6.547, 2.261, 11.963], [6.536, 7.288, 10.024], [1.737, 2.535, 6.145], [1.404, 1.349, 7.221], [3.181, 6.99, 6.724], [0.659, 6.438, 9.938], [0.522, 5.616, 8.553], [4.098, 9.515, 7.345], [9.41, 10.004, 11.902], [3.874, 9.206, 13.085], [2.936, 9.624, 8.497], [5.341, 8.984, 8.234], [10.031, 4.957, 6.175], [0.201, 0.463, 12.125], [1.696, 6.51, 6.323], [1.323, 1.185, 11.154], [3.728, 8.464, 10.621], [6.281, 4.87, 11.273], [3.284, 7.019, 8.359], [5.412, 4.876, 8.23], [3.904, 9.773, 11.571], [0.643, 1.488, 9.707], [0.017, 6.234, 13.052], [1.871, 3.975, 6.913], [4.226, 3.471, 12.291], [6.883, 3.196, 5.949], [1.59, 5.869, 12.692], [2.738, 3.095, 12.933], [3.531, 8.483, 6.222], [2.009, 4.49, 13.418], [0.426, 2.668, 5.189], [4.176, 7.587, 13.452], [5.512, 3.273, 8.344], [0.095, 1.511, 8.177], [9.709, 6.694, 10.612], [7.811, 6.717, 12.324], [1.608, 5.714, 11.053], [2.61, 7.018, 13.197], [6.562, 4.777, 5.82], [5.348, 10.502, 11.37], [7.95, 0.108, 12.28], [8.496, 10.195, 9.154], [9.449, 0.382, 8.079], [4.343, 6.039, 6.144], [8.344, 2.953, 5.342], [6.779, 0.766, 11.348], [5.303, 2.875, 9.876], [5.153, 6.996, 12.264], [0.892, 5.282, 7.015], [4.426, 1.811, 6.102], [4.299, 2.592, 7.525], [5.72, 2.302, 5.254], [6.912, 2.347, 24.583], [-0.106, 3.401, 20.862], [1.659, 1.204, 25.002], [-0.135, 8.697, 20.866], [3.411, 2.354, 24.583], [6.811, 7.258, 19.267], [8.678, 0.828, 19.487], [1.656, 6.458, 25.01], [-0.092, 3.607, 23.004], [8.659, 8.897, 24.952], [8.724, 7.467, 20.888], [8.636, 9.989, 21.324], [3.47, 3.178, 20.966], [5.163, 1.204, 25.006], [3.385, 6.88, 19.561], [5.084, 9.975, 21.209], [1.616, 2.233, 21.206], [6.956, 3.349, 20.908], [0.011, 2.107, 19.255], [-0.094, 6.133, 23.196], [3.406, 7.608, 24.58], [1.534, 0.827, 19.717], [8.659, 10.265, 23.474], [5.246, 5.998, 19.738], [6.931, 8.632, 20.841], [5.244, 2.19, 21.22], [8.526, 5.948, 19.532], [-0.116, 10.06, 19.418], [8.656, 6.456, 25.013], [-0.092, 2.35, 24.583], [5.16, 10.268, 23.477], [8.63, 4.755, 21.346], [5.158, 6.46, 25.01], [1.697, 9.999, 21.326], [8.707, 2.226, 21.039], [1.779, 4.739, 21.189], [6.911, 0.882, 23.185], [5.158, 3.646, 24.957], [8.659, 3.642, 24.966], [1.658, 10.271, 23.474], [1.655, 8.899, 24.946], [-0.092, 8.859, 22.993], [6.909, 7.604, 24.582], [-0.092, 0.886, 23.188], [8.658, 5.014, 23.491], [6.918, 3.605, 23.004], [5.155, 8.9, 24.952], [1.914, 0.789, 17.478], [3.409, 8.86, 22.994], [6.964, 9.966, 19.331], [1.531, 6.031, 19.623], [1.509, 7.474, 21.1], [7.193, 10.412, 15.373], [5.337, 0.814, 19.65], [0.09, 7.411, 18.94], [6.913, 8.854, 22.996], [3.408, 6.132, 23.197], [3.943, 4.224, 19.239], [3.412, 0.886, 23.19], [5.158, 5.02, 23.488], [1.66, 3.645, 24.958], [0.592, 6.905, 16.064], [-0.195, 4.854, 19.429], [5.151, 4.737, 21.377], [-0.093, 7.606, 24.58], [5.189, 7.482, 21.182], [3.366, 8.457, 20.93], [8.657, 1.199, 25.004], [4.851, 10.93, 17.548], [6.91, 6.132, 23.196], [1.656, 5.018, 23.486], [3.41, 3.607, 23.001], [4.917, 5.921, 17.551], [3.264, 10.221, 17.552], [9.656, 8.584, 12.666], [8.46, 0.992, 15.794], [3.781, 3.517, 16.476], [2.027, 5.223, 17.71], [3.09, 9.537, 19.163], [7.812, 2.487, 15.426], [9.36, 8.773, 16.626], [5.342, 1.799, 15.149], [0.97, 9.253, 14.85], [3.153, 9.165, 16.318], [3.679, 4.75, 17.574], [10.024, 0.862, 15.046], [9.978, 7.349, 17.191], [6.886, 2.011, 19.323], [6.925, 4.722, 19.416], [4.822, 7.372, 14.844], [8.662, 6.242, 17.446], [6.488, 8.152, 16.598], [0.958, 2.892, 16.129], [3.432, 1.633, 19.57]]}, "run_times": ["melt and quench of 2 cells with the learned potential PET-MAD, 64 runs (166 atoms): 2,913 to 5,235 s each on 4 vCPUs (AMD EPYC, Intel Xeon).", "r²SCAN relaxation, 128 runs (166 atoms): 122 to 1,188 s each on 16 vCPUs (AMD EPYC, Intel Xeon).", "HSE06 single point, 4 runs (166 atoms): 581 to 1,053 s each on 16 vCPUs (AMD EPYC)."]}